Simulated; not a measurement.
{"formula": "LiF", "space_group": "Fm-3m", "property": "the optical frequencies, with the atoms that move in each", "method": {"name": "lattice dynamics at Γ, starting from the crystal as relaxed in LDA", "program": "our DFT code", "run_in": "LDA", "as_run": ["Our DFT code calculated the vibrations at Γ by perturbation theory in LDA, for the relaxed crystal."], "in_general": "The harmonic frequencies at the zone centre of the primitive cell are calculated in the ground state's own method and magnetic order, for a metal or an insulator. They leave out the longitudinal shift, anharmonicity and the rest of the zone, so they can't show that a crystal is stable. Against 15 or more crystals' measurements, r²SCAN's and HSE06's highest frequency was typically 2 or 3% off, more if soft. Our DFT code gives the force constants, or VASP the forces on displaced atoms, from which our own scripts take them. The scripts impose the crystal's symmetry and the acoustic sum rule, and find the modes."}, "notes": ["Our DFT code calculated the vibrations at Γ by perturbation theory in LDA, for the relaxed crystal."], "values": {"lowest_optical_vibration_at_Γ_in_cm⁻¹": 340, "highest_vibration_at_Γ_without_the_longitudinal_shift_in_cm⁻¹": 340}, "structure": {"cell": {"a": 3.909}, "sites": [["Li", "4a", 0, 0, 0], ["F", "4b", 0.5, 0.5, 0.5]], "relaxed_in": "LDA", "starting_structure": "a measured one from the Crystallography Open Database"}, "notes_on_the_results": {"notes": ["Optical vibrations at Γ in cm⁻¹: 340 (×3). Its kinetic energy is 73% Li and 27% F. In a polar crystal these are the transverse frequencies.", "Each element's frequency in cm⁻¹, if one of its atoms moved in every primitive cell, all in step, with the other atoms held, as a root mean square over sites and directions: Li 291 and F 176. That leaves out the forces between an atom and its own copies, the nearest 2.8 Å away, so an atom that moved alone could be far faster. The root mean square of all the frequencies at Γ, with the three acoustic ones as zero, is 240 cm⁻¹."]}, "run_times": {"this_calculation": ["Our DFT code, LDA DFPT Γ-point phonons with their ground state (2 atoms, 8×8×8 k-mesh): 2 s on 4 vCPUs (Intel Xeon)."]}}